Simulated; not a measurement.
{"formula": "CsGeTaS5", "space_group": "P-1", "property": "relaxed structure and formation energy", "method": {"name": "r²SCAN+rVV10", "program": "dft", "known_error": "On compounds with a large volume per atom in our tests, it missed measured formation enthalpies by 0.06 eV per atom and volumes by 1.7% on average. Its competing phases and elements may have used any of our builds. Put on one zero, their energies agreed within 0.13 meV per atom in nine of ten, but about one magnetic run in fifty ended in another state."}, "notes": ["The values with spin–orbit coupling rest on a further run, with no atom moved. All the others leave it out.", "The hull is built from a list of measured and predicted phases of these elements, in the same method. Most of those were relaxed by a learned potential and then loosely by DFT, which in a few left the potential's cell as it was.", "In our tests the cohesive energies of 22 transition metals missed by 0.4 eV per atom on average, and a compound carries its elements' errors in proportion.", "A label such as S1 counts that element's sites, in the structure's order.", "Our list of phases has no other structure of this formula, so none was compared.", "The gap in r²SCAN+rVV10 is typically 20 to 30% too narrow, by our tests."], "caution": "Some of these results are doubtful; see the notes after them.", "values": {"formation_energy_eV_per_atom": -1.03, "energy_above_hull_meV_per_atom": 0, "cohesive_energy_eV_per_atom": 4.6, "band_gap_eV": 1.22, "gap_is_direct": false, "least_direct_gap_eV": 1.25, "density_g_per_cm3": 4.38, "volume_Å3_per_atom": 25.9, "magnetic_order": "none", "formation_energy_with_spin_orbit_eV_per_atom": -1.028, "band_gap_with_spin_orbit_eV": 1.22, "least_direct_gap_with_spin_orbit_eV": 1.23, "dimensions_of_bonding": 3, "is_polar": false, "nearest_neighbours_Å": {"Ge–S": 2.19, "Ta–S": 2.32, "Cs–S": 3.51}, "neighbours": {"Cs": "10 S at 3.51 to 3.83 Å", "Ge": "4 S (2 at 2.19, 1 at 2.25 and 1 at 2.26 Å) [GeS₄ tetrahedron, angles 97 to 116°]", "Ta": "6 S at 2.32 to 2.57 Å [TaS₆ octahedron, uneven bonds, angles 79 to 102°]", "S1": "2 Ta at 2.33 and 2.57 Å (93° apart) and 2 Cs at 3.51 and 3.58 Å", "S2": "1 Ge at 2.19 Å, 1 Ta at 2.52 Å (Ge–S–Ta 106°) and 3 Cs (1 at 3.53, 1 at 3.78 and 1 at 3.79 Å)", "S3": "1 Ge at 2.19 Å, 1 Ta at 2.49 Å (Ge–S–Ta 109°) and 2 Cs at 3.73 and 3.83 Å", "S4": "2 Ge at 2.25 and 2.26 Å (83° apart) and 2 Cs at 3.54 and 3.55 Å", "S5": "2 Ta at 2.32 and 2.56 Å (92° apart) and 1 Cs at 3.58 Å"}, "shortest_distances_of_other_pairs_Å": {"Ge–Ge": 3.0, "Ta–Ta": 3.53, "Ge–Ta": 3.77}, "lowest_mixture_of_other_formulas": [{"formula": "CsTaS3", "space_group": "Pnma", "share_of_atoms": 0.625, "formation_energy_eV_per_atom": -1.374, "structure_is_from": "Alexandria"}, {"formula": "GeS2", "space_group": "I-42d", "share_of_atoms": 0.375, "formation_energy_eV_per_atom": -0.399, "structure_is_from": "the Materials Project"}], "energy_above_that_mixture_meV_per_atom": -21}, "measured": ["Measured on CsTaGeS5 (triclinic): band gap 1.99 eV.", "Measured: density 4.363 g/cm³ (triclinic, calculated from X-ray cell)."], "structure": {"cell": {"a": 7.036, "b": 7.181, "c": 9.189, "alpha": 69.43, "beta": 77.63, "gamma": 74.09}, "sites": [["Cs", "2i", 0.0921, 0.3666, 0.3175], ["Ge", "2i", 0.4786, 0.7036, 0.3749], ["Ta", "2i", 0.2606, 0.9712, 0.9949], ["S", "2i", 0.0671, 0.7736, 0.9663], ["S", "2i", 0.1918, 0.8695, 0.2897], ["S", "2i", 0.2832, 0.1265, 0.7054], ["S", "2i", 0.4261, 0.6162, 0.6396], ["S", "2i", 0.4268, 0.2467, 0.9945]], "relaxed_in": "r²SCAN+rVV10", "before_relaxation": {"source": "a calculated one from the Materials Project", "space_group": "P-1", "cell": {"a": 7.062, "b": 7.486, "c": 9.54, "alpha": 67.35, "beta": 77.48, "gamma": 74.84}, "sites": [["Cs", "2i", 0.1053, 0.3513, 0.3123], ["Ge", "2i", 0.4772, 0.7024, 0.3724], ["Ta", "2i", 0.2602, 0.972, 0.9957], ["S", "2i", 0.062, 0.7837, 0.9689], ["S", "2i", 0.1908, 0.8616, 0.2863], ["S", "2i", 0.2892, 0.1197, 0.711], ["S", "2i", 0.4232, 0.6095, 0.6336], ["S", "2i", 0.43, 0.2392, 0.9864]]}}, "notes_on_the_results": {"notes": ["DFT reaches this structure both by itself and after a learned potential has taken the relaxation's first steps. Its relaxation looked for no distortion of lower symmetry, except any that an order of spins or orbitals brings. A separate calculation of its harmonic phonons, in the same method, gave an imaginary mode. That may mean that the crystal would distort at 0 K. These values are for the structure as given.", "Through its 4 S, Ge shares an edge with 1 Ge, and corners with 2 Ta. Through its 6 S, Ta shares edges with 2 Ta, and corners with 2 Ge. That count leaves out Cs.", "The formation energy is relative to bcc Cs, diamond Ge, bcc Ta and orthorhombic S₈.", "No moments survive from a start with parallel spins.", "The band gap is indirect, from a point near k = (0.17, 0, 0.04) to Γ. At their nearest, the two edges' k-points lie 0.16 Å⁻¹ apart. The least direct gap lies at Γ. Here k is in the reciprocal axes of the conventional cell."]}, "run_times": {"relaxation_and_ground_state": ["r²SCAN+rVV10 single point, 2 runs (16 atoms, 24 k-points, spin-polarised): 6 to 7 s each on 16 vCPUs (AMD EPYC).", "r²SCAN+rVV10 single point, 2 runs (16 atoms): 7 s (18 k-points) and 53 s (112 k-points) on 4 vCPUs.", "r²SCAN+rVV10 relaxation, 2 runs (16 atoms): 4 s (18 k-points, 7 steps) and 5 s (24 k-points, 9 steps) on one H100 GPU.", "r²SCAN+rVV10 single point with band energies (16 atoms, 24 k-points, bands at 105 k-points): 10 s on 16 vCPUs (AMD EPYC).", "r²SCAN+rVV10 single point with band energies, 2 runs (16 atoms, 24 k-points): 8 s (bands at 15 k-points) and 11 s (bands at 22 k-points) on 4 vCPUs (AMD EPYC 9R45).", "r²SCAN+rVV10+SOC single point with band energies (16 atoms, 18 k-points, bands at 14 k-points): 28 s on 4 vCPUs (AMD EPYC).", "Together these used 13 vCPU-minutes and 9 s of an H100."]}}